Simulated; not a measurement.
{"formula": "Y2Co7B3", "space_group": "P6/mmm", "property": "electric field gradients and quadrupole couplings", "method": {"name": "r²SCAN", "program": "dft", "known_error": "In our tests on 74 crystals, none a known magnet or with a U, 83 quadrupole couplings lay typically 10% from the measured ones, but small ones can be far off, and in four salts with nearly degenerate d orbitals Fe's Mössbauer splittings were mostly 1.6 to 3 times too large."}, "notes": ["The gradients are for atoms at rest. Vzz is the tensor's principal value of largest size. A coupling is the size of eQVzz/h, for the isotope's tabulated quadrupole moment Q (Stone, IAEA, INDC(NDS)-0833, 2021). A site's number counts its element's sites in the structure's order.", "The gradients are those of the magnetic state, whose order, uneven filling of the orbitals or slight distortion can give a site a gradient or an asymmetry that the structure's symmetry forbids. Where it makes a site's atoms differ, the largest is given. An NQR line leaves out the hyperfine field of that order, which would split it.", "The remaining notes are on the crystal's structure and ground state.", "r²SCAN puts the magnetic metals Cr, Fe and Co too low in energy beside many of their compounds, so one that has been made can seem unstable, most of all where that element is among its competing phases.", "r²SCAN can give a metal moments that are too large, or that the real one lacks, and can choose the wrong order."], "caution": "Some of these results are doubtful; see the notes after them.", "structure": {"cell": {"a": 5.033, "c": 12.6}, "sites": [["Y", "1a", 0, 0, 0], ["Y", "1b", 0, 0, 0.5], ["Y", "2e", 0, 0, 0.2637], ["Co", "2c", "1/3", "2/3", 0], ["Co", "6i", 0.5, 0, 0.1533], ["Co", "6i", 0.5, 0, 0.385], ["B", "2d", "1/3", "2/3", 0.5], ["B", "4h", "1/3", "2/3", 0.2707]], "relaxed_in": "r²SCAN", "starting_structure": "a calculated one from the Materials Project"}, "values": {"sites": {"Y1": {"Vzz_1e21_V_per_m2": 5.66, "asymmetry": 0.0}, "Y2": {"Vzz_1e21_V_per_m2": 15.8, "asymmetry": 0.0}, "Y3": {"Vzz_1e21_V_per_m2": 10.5, "asymmetry": 0.0}, "Co1": {"Vzz_1e21_V_per_m2": -4.89, "asymmetry": 0.0, "isotope": "59Co", "quadrupole_coupling_size_MHz": 49.7, "highest_NQR_line_MHz": 10.6}, "Co2": {"Vzz_1e21_V_per_m2": 1.02, "asymmetry": 0.28, "isotope": "59Co", "quadrupole_coupling_size_MHz": 10.3, "highest_NQR_line_MHz": 2.2}, "Co3": {"Vzz_1e21_V_per_m2": -2.7, "asymmetry": 0.97, "isotope": "59Co", "quadrupole_coupling_size_MHz": 27.5, "highest_NQR_line_MHz": 5.29}, "B1": {"Vzz_1e21_V_per_m2": -0.09, "asymmetry": 0.0, "Vzz_axis": "along c", "isotope": "11B", "quadrupole_coupling_size_MHz": 0.092, "highest_NQR_line_MHz": 0.046}, "B2": {"Vzz_1e21_V_per_m2": -0.31, "asymmetry": 0.0, "Vzz_axis": "along c", "isotope": "11B", "quadrupole_coupling_size_MHz": 0.305, "highest_NQR_line_MHz": 0.152}}}, "ground_state": {"method": "r²SCAN", "program": "dft", "energy_above_hull_meV_per_atom": 44, "magnetic_order": "ferromagnetic"}, "notes_on_the_results": {"notes": ["By Löwdin's projections, B1's p orbital along the axis of Vzz holds 0.91 electrons, and the two across it 0.93 each on average; B2's p orbital along the axis of Vzz holds 0.96 electrons, and the two across it 0.92 each on average. These counts move charge from anions to cations, so they compare only between sites with like neighbours, and to about 0.03 electron. In our tests an imbalance of under 0.2 electron followed the gradient poorly.", "At Y1, Y2, Y3, Co1, Co2 and Co3, a coarser mesh of k-points may change the gradient by up to a quarter, or by 0.04 × 10²¹ V/m² where it is small.", "Where the asymmetry is near 1, Vzz's sign and axis say little."]}, "run_times": {"this_property": ["r²SCAN single point with electric field gradients, 2 runs (24 atoms, spin-polarised): 72 s (845 k-points) and 72 s (400 k-points) on 16 vCPUs (AMD EPYC).", "r²SCAN single point (24 atoms, 400 k-points, spin-polarised): 87 s on 16 vCPUs (AMD EPYC).", "Together these used 62 vCPU-minutes."]}}